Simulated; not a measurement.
{"formula": "K5GaI6", "space_group": "C2/m", "property": "orbital make-up of the electronic states", "method": {"name": "r²SCAN+rVV10, with Löwdin's projections of the states", "program": "our DFT code", "known_error": "In our tests on 61 crystals, our DFT code and VASP agreed within 0.05 eV on a centre and 1 point on a share nine times in ten, but another choice of orbitals often changes a share by 10 to 60% of itself, and typically moves a centre by 0.1 eV, or by 0.3 for an early metal's d and 0.7 for a metal's p."}, "notes": ["Our DFT code projects the states on free atoms' orbitals, made orthogonal by Löwdin's method, and our own script averages over energy, so counts and shares are approximate.", "A shell's centre is the mean energy of the middle 80% of its filled states, over all its element's atoms, and its marks are the means around their 10% and 90% points. Its count includes its share of the bonds, so a formally empty shell has one too.", "Energies are from the valence-band top, and states are counted down to −17 eV. A shell may have gaps between its marks, so its centre is a mean and needn't be a level. Weight in a distant band can pull a mark far out, and the centre too.", "The shares of the highest filled and the lowest empty state are means over any states that are degenerate with them. Those within 0.3 eV can differ, since a flatter band nearby can outweigh that state.", "The rest of the states lies in shells that aren't named, such as most elements' outer s, or in no orbital, as between the atoms. At the lowest empty state it is so large that the named shells are a poor description. Most metals' empty p shells aren't projected on, so their neighbours' counts and shares take in part of that weight.", "These states are calculated without spin–orbit coupling, which would split I 5p.", "The remaining notes are on the crystal's structure and ground state.", "The gap of a halide in r²SCAN+rVV10 is typically 25 to 35% too narrow, by our tests."], "values": {"filled_shells": {"K 3p": {"electrons_per_atom": 6.0, "centre_eV": -12.94, "lower_mark_eV": -13.0, "upper_mark_eV": -12.9}, "Ga 4s": {"electrons_per_atom": 2.0, "centre_eV": -3.07, "lower_mark_eV": -4.2, "upper_mark_eV": -0.1}, "Ga 4p": {"electrons_per_atom": 1.0, "centre_eV": null, "lower_mark_eV": null, "upper_mark_eV": -1.3}, "I 5p": {"electrons_per_atom": 5.6, "centre_eV": -1.31, "lower_mark_eV": -2.0, "upper_mark_eV": -0.8}}, "shares_within_0.3_eV_of_the_valence_band_top_percent": {"I 5p": 67, "Ga 4s": 30, "the rest": 3}, "shares_within_0.3_eV_of_the_conduction_band_bottom_percent": {"Ga 4p": 63, "I 5p": 9, "the rest": 27}, "shares_of_the_highest_filled_state_percent": {"I 5p": 68, "Ga 4s": 30, "the rest": 2}, "shares_of_the_lowest_empty_state_percent": {"Ga 4p": 52, "I 5p": 8, "the rest": 40}}, "structure": {"cell": {"a": 8.49, "b": 14.705, "c": 8.49, "beta": 109.49}, "sites": [["K", "2a", 0, 0, 0], ["K", "4g", 0, 0.3311, 0], ["K", "4h", 0, 0.166, 0.5], ["Ga", "2d", 0, 0.5, 0.5], ["I", "4i", 0.2586, 0, 0.7446], ["I", "8j", 0.2429, 0.3381, 0.7436]], "relaxed_in": "r²SCAN+rVV10", "starting_structure": "a calculated one from the Alexandria database"}, "ground_state": {"method": "r²SCAN+rVV10", "program": "our DFT code", "energy_above_hull_meV_per_atom": 39, "magnetic_order": "none"}, "notes_on_the_results": {"notes": ["Part of Ga 4p lies far down, among the s bands, which pull its lower mark down to −11.4 eV, and can pull its centre too, which comes out at −2.80 eV, so neither is given as a value.", "The highest energy at which K 3p holds most of the states is −12.86 eV, and the next band begins 1.20 eV above that."]}, "run_times": {"this_property": ["Our DFT code, r²SCAN+rVV10 single point with density of states (12 atoms, 48 k-points, 448-point k-mesh for the density of states): 70 s on 16 vCPUs (Intel Xeon)."]}}